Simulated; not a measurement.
{"formula": "Cs3Sb2(NO3)3F6", "space_group": "C2/c", "property": "relaxed structure and formation energy", "method": {"name": "r²SCAN", "program": "dft", "known_error": "On oxides and halides in our tests, it missed measured formation enthalpies by 0.07 eV per atom and volumes by 1% on average. Its competing phases and elements may have used any of our builds. Put on one zero, their energies agreed within 0.13 meV per atom in nine of ten, but about one magnetic run in fifty ended in another state."}, "notes": ["A learned potential took the relaxation's first steps, and DFT finished it. No distortion of lower symmetry was looked for, except any that an order of spins or orbitals brings, so the crystal may be unstable against one.", "The values with spin–orbit coupling rest on a further run, with no atom moved. All the others leave it out.", "The hull is built from a list of measured and predicted phases of these elements, in the same method. Most of those were relaxed by a learned potential and then loosely by DFT, which in a few left the potential's cell as it was.", "A label such as Cs1 counts that element's sites, in the structure's order.", "Our list of phases has no other structure of this formula, so none was compared.", "The gap in r²SCAN is typically 20 to 30% too narrow, by our tests."], "structure": {"cell": {"a": 22.103, "b": 7.617, "c": 9.897, "beta": 90.56}, "sites": [["Cs", "4a", 0, 0, 0], ["Cs", "8f", 0.1868, 0.1312, 0.3442], ["Sb", "8f", 0.1145, 0.3529, 0.7201], ["N", "4e", 0, 0.3868, 0.25], ["N", "8f", 0.1872, 0.3676, 0.9941], ["O", "4e", 0, 0.5556, 0.25], ["O", "8f", 0.0439, 0.3082, 0.2016], ["O", "8f", 0.1525, 0.2444, 0.9575], ["O", "8f", 0.1928, 0.4031, 0.1173], ["O", "8f", 0.2149, 0.4545, 0.9079], ["F", "8f", 0.073, 0.1281, 0.7496], ["F", "8f", 0.0892, 0.3351, 0.5296], ["F", "8f", 0.1833, 0.2078, 0.6625]], "relaxed_in": "r²SCAN", "before_relaxation": {"source": "a measured one from the Crystallography Open Database", "space_group": "C2/c", "cell": {"a": 22.243, "b": 7.602, "c": 9.883, "beta": 90.17}, "sites": [["Cs", "4a", 0, 0, 0], ["Cs", "8f", 0.1875, 0.1317, 0.3401], ["Sb", "8f", 0.1139, 0.3493, 0.7158], ["N", "4e", 0, 0.38, 0.25], ["N", "8f", 0.1856, 0.366, 0.999], ["O", "4e", 0, 0.558, 0.25], ["O", "8f", 0.0443, 0.303, 0.211], ["O", "8f", 0.1518, 0.237, 0.963], ["O", "8f", 0.1921, 0.405, 0.116], ["O", "8f", 0.2133, 0.451, 0.907], ["F", "8f", 0.0724, 0.125, 0.75], ["F", "8f", 0.0896, 0.331, 0.526], ["F", "8f", 0.1816, 0.206, 0.659]]}}, "values": {"formation_energy_eV_per_atom": -1.58, "energy_above_hull_meV_per_atom": 87, "cohesive_energy_eV_per_atom": 3.86, "band_gap_eV": 3.68, "gap_is_direct": false, "least_direct_gap_eV": 3.7, "density_g_per_cm3": 3.76, "volume_Å3_per_atom": 18.11, "magnetic_order": "none", "formation_energy_with_spin_orbit_eV_per_atom": -1.576, "band_gap_with_spin_orbit_eV": 3.67, "least_direct_gap_with_spin_orbit_eV": 3.7, "dimensions_of_bonding": 3, "is_polar": false, "nearest_neighbours_Å": {"N–O": 1.24, "Sb–F": 1.97, "Cs–O": 3.06, "Cs–F": 3.09}, "neighbours": {"Cs1": "6 F (2 at 3.09, 2 at 3.13 and 2 at 3.24 Å) and 6 O (2 at 3.22, 2 at 3.88 and 2 at 3.90 Å) [2 more O at 4.19 Å]", "Cs2": "7 O at 3.06 to 3.70 Å and 5 F at 3.12 to 3.33 Å [1 more O at 3.99 Å]", "Sb": "3 F at 1.97 Å and 3 O (1 at 2.62, 1 at 2.64 and 1 at 2.74 Å) [SbF₃ trigonal pyramid; 2 more O at 2.98 to 3.02 Å]", "N1 and N2": "3 O at 1.24 to 1.29 Å", "O1": "1 N at 1.29 Å and 2 Sb at 2.64 Å", "O2": "1 N at 1.24 Å and 2 Cs at 3.22 and 3.70 Å", "O3": "1 N at 1.26 Å, 1 Sb at 2.62 Å (N–O–Sb 102°) and 3 Cs (1 at 3.17, 1 at 3.88 and 1 at 3.99 Å)", "O4": "1 N at 1.25 Å, 1 Sb at 2.74 Å and 2 Cs at 3.06 and 3.20 Å", "O5": "1 N at 1.25 Å and 3 Cs (1 at 3.28, 1 at 3.39 and 1 at 3.53 Å)", "F1 and F3": "1 Sb at 1.97 Å and 3 Cs at 3.09 to 3.33 Å", "F2": "1 Sb at 1.97 Å and 2 Cs at 3.24 Å"}, "shortest_distances_of_other_pairs_Å": {"Cs–N": 3.78}, "lowest_mixture_of_other_formulas": [{"formula": "CsSbOF4", "space_group": "Cmce", "share_of_atoms": 0.457, "formation_energy_eV_per_atom": -2.604, "structure_is_from": "the Materials Project"}, {"formula": "CsNO3", "space_group": "P3_1", "share_of_atoms": 0.326, "formation_energy_eV_per_atom": -1.072}, {"formula": "N2O4", "space_group": "Im-3", "share_of_atoms": 0.114, "formation_energy_eV_per_atom": -0.176, "structure_is_from": "the Materials Project"}, {"formula": "Sb2O5", "space_group": "C2/c", "share_of_atoms": 0.076, "formation_energy_eV_per_atom": -1.415}, {"formula": "N2", "space_group": "Pa-3", "share_of_atoms": 0.027, "formation_energy_eV_per_atom": -0.016, "structure_is_from": "the Materials Project"}], "energy_above_that_mixture_meV_per_atom": 87}, "measured": ["Measured at an unlisted temperature: a = 22.243 Å, b = 7.602 Å, c = 9.883 Å and β = 90.17° (Koordinatsionnaya Khimiya 5, 595, 1979; COD 1530924). The relaxed volume is 0.3% smaller. In the measured cell, the relaxed fractional coordinates put every atom within 0.11 Å of its measured place.", "Measured: volume 18.16 Å³/atom (diffraction)."], "notes_on_the_results": {"notes": ["Through its 3 O and 3 F, Sb shares corners with 1 Sb (Sb–O–Sb 149°) and 3 N. Through its 3 O, each N shares corners with 2 Sb. That count leaves out Cs.", "The formation energy is relative to bcc Cs, rhombohedral Sb, N₂ molecules, O₂ molecules and F₂ molecules.", "The relaxed crystal is itself among the listed phases, one from the Materials Project, and the Materials Project or the COD lists a sample in its space group.", "No moments survive from a start with parallel spins.", "The band gap is indirect, from Γ to the zone-boundary point k = (0.5, 0.5, 0). The least direct gap lies at a point near k = (0, 0.33, 0). Here k is in the reciprocal axes of the conventional cell."]}, "run_times": {"relaxation_and_ground_state": ["The learned potential PET-MAD, first guess at the structure, which DFT may not use (46 atoms): 16 s on 4 vCPUs (Intel Xeon).", "r²SCAN single point, 2 runs (46 atoms): 18 s (15 k-points, spin-polarised) and 24 s (50 k-points) on 16 vCPUs (AMD EPYC).", "r²SCAN single point (46 atoms, 10 k-points): 24 s on 4 vCPUs (AMD EPYC).", "r²SCAN relaxation (46 atoms, 15 k-points, 11 steps): 32 s on 16 vCPUs (AMD EPYC).", "r²SCAN single point with band energies, 2 runs (46 atoms, 15 k-points): 25 s (bands at 21 k-points) and 27 s (bands at 42 k-points) on 16 vCPUs (AMD EPYC).", "r²SCAN+SOC single point with band energies (46 atoms, 10 k-points, bands at 11 k-points): 41 s on 16 vCPUs (AMD EPYC).", "Together these used 47 vCPU-minutes."]}}